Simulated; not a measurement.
{"step": "MoOCl4* → MoOCl3* + Cl*", "covered_by": "Si*, 12 in the cell, or 8.9 a nm²", "face": "Mo₃Si(110)", "about": "Part of a network of reactions for the thermal atomic layer deposition of Mo3Si on itself. The slab was cut from the crystal at rev-vdW-DF2's lattice (a = 4.891 Å), and is 6.7 Å thick, with its lowest 44% of atoms held and Si outermost. In rev-vdW-DF2 it had the lowest surface energy of 15 endings of 5 low-index faces that aren't polar, each in its smallest cell, at chemical potentials midway between those of the film's equilibria with its two neighbouring solids. In rev-vdW-DF2's tests of this slab with Cl, CO and an adatom, a finer k-mesh than the energies' moved an energy of adsorption by up to 0.008 eV (0.5%), a wider cell (where the site was the same) by 0.005 eV (0.3%), and more held layers by 0.05 eV (3.1%), where the percentages are of those energies' mean size.", "method": "Plane-wave PAW DFT in our DFT code. rev-vdW-DF2 made the structures and vibrations, from starts that learned potentials proposed, and r²SCAN+rVV10, optB88-vdW and RPBE are single points on those structures. optB88-vdW is close kin to rev-vdW-DF2, so their agreement shows little. RPBE has no dispersion, so it binds large fragments too weakly, to the slab and to each other. A star marks what is adsorbed. Energies are electronic, with no zero-point energy unless they say so. PET-MAD ran with D3 dispersion. The slab is Mo48Si24, with its lowest 32 atoms held, in a cell of 1.35 nm² by 25 Å, with a dipole correction. Its k-mesh is 2×2 shifted for structures and 3×3 shifted for energies, which are extrapolated from a Gaussian smearing of 0.2 eV. Each energy had a search for lower electronic states. rev-vdW-DF2's also tested for a magnet, and the other methods have spin only where it found one. In a bond or a structure the slab's atoms are marked (s) and the layer's (l), and z is from the slab's highest atom under the layer alone. Atoms count as bonded within 1.22 times the sum of their covalent radii plus 0.1 Å, and hollows of different stacking aren't told apart. Wavenumbers are with the slab held still, so by the reduced mass the stretch of a bond to one of its atoms is too low, by up to about half where that atom is much the lighter. The layer is held still too, so the stretch of a heavy atom's bond to one of its light atoms can be several times too low. The layer serves as the surface. Its atoms stay near their places in the lowest arrangement found in which all touch the slab, and none of the slab's moves by over about 1.8 Å. Each energy is taken against that layer alone. Whatever the equation names is added to the whole layer. Whether such a layer would form, or last at a process's temperature, isn't tested here. Each reactant and product is at its lowest found, in a cell of its own with the whole layer. But MoOCl4* was sought by landing the free molecule, so a lower form may lie behind a barrier. A path may pass through such a form, and the values still count from the given one.", "the_layer_alone_in_rev-vdW-DF2": {"copies_by_their_bonds": {"Si to 3 Mo and 2 Si": 6, "Si to 2 Mo and 2 Si": 4, "Si to 3 Mo and 1 Si": 2}, "contacts_of_bonding_length_between_copies": {"Si–Si": 9}}, "search": "The learned potential PET-MAD began 18 scans and 40 guesses with the bonds half made, and refined the lowest. DFT tried 4 of its lowest paths, and a lower one may exist. Moves between sites are taken to be faster than the step.", "known_errors": ["Against 15 barriers of small molecules on Ru, Rh, Ir and NiAl, derived from measurements (three are those of functionals that match molecular beams, one of them RPBE), the mean absolute error was 0.41 eV (46% of the mean size) in rev-vdW-DF2, 0.50 (55%) in r²SCAN+rVV10, 0.35 (39%) in optB88-vdW and 0.16 (18%) in RPBE. On average rev-vdW-DF2 put the 7 from the gas 0.56 eV (77%) too low, the 5 splittings on the surface 0.29 eV (31%) too low and the 3 recombinations 0.28 eV (22%) too high. In rev-vdW-DF2, 29 differences between them of over 0.2 eV (0.87 on average) were 58% off, and 86% had the right sign. So rev-vdW-DF2 missed our pass mark (0.2 eV and 25%, with differences under 50% off and 85% right in sign). RPBE met it. Trends between faces are barely tested. No measured case had a halogen, a precursor or a large ligand, or was on Mo or a silicide.", "In all 26 whole reactions that were checked against tabulated enthalpies (of metal halides, carbonyls and RuO₄), all four methods put the way from the gaseous precursor to the film too far uphill, by a mean 1.6 to 1.9 eV a molecule (47% to 57% of the mean size). Their spread doesn't show this error, and how it's shared among the steps is unknown.", "That check is of clean faces. Among spectators only two values were checked, water's binding among O on Ru and CO's barrier to burning among O on Rh (with 0.44 of a layer, against the measured 0.5), and the mean absolute error was 0.18 eV (20% of the mean size) in rev-vdW-DF2, 0.33 (37%) in r²SCAN+rVV10, 0.18 (21%) in optB88-vdW and 0.27 (30%) in RPBE. These are too few for a pass.", "A lower arrangement may exist. A fragment that is no step's reactant has seldom had such a start.", "Of 161 random states and tops on covered faces, a search twice as long from another seed found one lower by over 0.1 eV for 29 (18%), by 1.12 eV at most, and only a higher one for 25. It found one for 1 of the 2 that had none.", "In 14 random cases with no spin in the narrower cells, VASP's r²SCAN+rVV10 gave the saddles' heights over their two ends within 0.008 eV of this program's on average (1.0% of their mean size), and 0.04 eV at worst."], "outcome": "On the lowest proposed path DFT found no saddle, and its start relaxed straight to the products. The top is no stationary point: DFT relaxed it with its reacting coordinates held where PET-MAD's path was highest, and with springs on any other bond within the adsorbate that was about to part.", "top_above_the_reactants_eV": {"covered": {"r²SCAN+rVV10": -0.01, "optB88-vdW": -0.01, "RPBE": -0.71}, "clean": {"rev-vdW-DF2": 0.08, "r²SCAN+rVV10": 0.06, "optB88-vdW": 0.05, "RPBE": 0.01}}, "top_above_the_free_molecule_eV": {"covered": {"rev-vdW-DF2": -2.06, "r²SCAN+rVV10": -2.86, "optB88-vdW": -2.25, "RPBE": -1.44, "range": "1.42 eV, 66% of their mean size (0.80 eV without RPBE)", "signs": "agree"}, "clean": {"rev-vdW-DF2": -3.41, "r²SCAN+rVV10": -3.62, "optB88-vdW": -3.44, "RPBE": -1.62}}, "rates": {"about": "By transition-state theory, at kT/h over the highest in free energy of the top and the two sides, with no tunnelling, diffusion or count of equivalent paths. Where two fragments meet, a constant is per site, and is to be multiplied by both coverages. The adsorbate's atoms vibrate harmonically on a rigid slab, with imaginary modes and those under 50 cm⁻¹ raised to that, which understates the entropy of what is loosely bound. They leave out the layer's own vibrations and the entropy of its arrangements. The products apart have no energy here, so no rise to them is counted.", "°C": [200, 300, 400], "forward": "In every method its free energy only falls, so it's at the theory's ceiling of kT/h, about 1e13 per s.", "from_the_gas": {"about": "Of an ideal gas that is trapped at every collision, and then either leaves or takes this step, on 15 sites a nm².", "collisions_per_site_and_s_at_10_Pa": [5100.0, 4600.0, 4300.0], "log10_chance_per_collision": {"rev-vdW-DF2": [0.0, 0.0, 0.0], "r²SCAN+rVV10": [0.0, 0.0, 0.0], "optB88-vdW": [0.0, 0.0, 0.0], "RPBE": [0.0, 0.0, 0.0], "range": [0.0, 0.0, 0.0], "range_without_RPBE": [0.0, 0.0, 0.0]}}}, "in_rev-vdW-DF2": {"apart": {"MoOCl4*": "Mo to 1 Si; Cl to 1 Si (×3); O to 1 Si", "Cl*": "Cl to 1 Si"}, "along_the_path": {"top": {"eV_against_the_top_on_the_structures_mesh": 0.0, "parting_Mo1–Cl3_Å": 4.46, "bonded": "Cl to 1 Si; O to 1 Si"}, "after": {"eV_against_the_top_on_the_structures_mesh": 0.0, "parting_Mo1–Cl3_Å": 3.9, "bonded": "Cl to 1 Si; O to 1 Si"}}, "at_the_top": {"bonds_to_the_slab_Å": {"Cl3–Si(l)": [2.09], "O6–Si(l)": [1.68]}, "own_bonds_Å": {"Mo1–Cl2": 2.26, "Mo1–Cl4": 2.25, "Mo1–Cl5": 2.25, "Mo1–O6": 1.88}, "bader_charge_e": -1.57, "bader_charges_e": {"Mo1": 1.84, "Cl2": -0.47, "Cl3": -0.72, "Cl4": -0.44, "Cl5": -0.47, "O6": -1.3}, "work_function_eV": {"the_layer_alone": 4.97, "with_it": 5.23}, "moment_of_the_cell_μB": 1.94, "wavenumbers_cm-1": "8i 12 21 44 57 65 66 79 86 90 113 193 322 365 405 415 435 697", "structure_Å": "Mo1 0.00 0.00 4.61; Cl2 1.09 1.98 4.57; Cl3 3.78 -1.93 3.25; Cl4 1.21 -1.29 6.00; Cl5 -2.05 0.26 5.50; O6 0.12 -0.70 2.87; Si(l) 3.98 -2.86 1.39; Si(l) -0.04 0.04 1.37"}}, "notes": ["MoOCl4* is bound differently on the clean face (Mo to 2 Mo and 1 Si; Cl to 1 Mo (×2); Cl to 1 Si; O to 1 Mo and 1 Si), so the two faces' values are of unlike states.", "MoOCl4* is taken as it lands from the gas, with no full bond from its Mo to the slab. A form with one may be much lower, and may be the one in which it lands on another face.", "The two faces' tops are bound in unlike ways, so their difference includes a change of path.", "Where a top lies below the reactants or the products, the barrier is only the rise to the higher of those."], "doubts": ["Some of these results are doubtful; see the notes after them."], "notes_on_the_results": {"doubts": ["In rev-vdW-DF2 1 of 5 starts of MoOCl4* didn't stay as they were. The lowest of those became MoOCl2* + 2 Cl*, 1.60 eV below the given state, which may be short-lived.", "On PET-MAD 16 of 112 starts of MoOCl4* broke up, so it may split as it lands. Its state is only the lowest that stayed whole.", "Another path has a saddle in rev-vdW-DF2, at +0.86 eV from this top."]}, "run_times": ["a search for a fragment's layers with the learned potential PET-MAD (104 atoms): 2,033 s on 16 vCPUs (AMD EPYC).", "anneals by molecular dynamics, and relaxations with a learned potential, and not DFT (84 atoms): 94 s on one shared H100.", "relaxations with a learned potential, and not DFT (84 atoms): 1 s on one shared H100.", "rev-vdW-DF2 relaxation of a slab in our DFT code, 4 runs (84 atoms): 54 to 101 s each on 16 vCPUs (AMD EPYC).", "rev-vdW-DF2 single point on a slab in our DFT code, with a search for lower electronic states, 4 runs (84 to 90 atoms): 22 to 727 s each on 16 vCPUs (AMD EPYC, Intel Xeon).", "a search for a fragment's poses with the learned potential PET-MAD (90 atoms): 768 s on 16 vCPUs (Intel Xeon).", "a search for a step's saddles with the learned potential PET-MAD (90 atoms): 2,319 s on 16 vCPUs (AMD EPYC).", "rev-vdW-DF2 search for a saddle and its ends in our DFT code, with the learned potential PET-MAD choosing the steps (90 atoms): 4,678 s on 16 vCPUs (Intel Xeon).", "r²SCAN+rVV10 single point on a slab in our DFT code, with a search for lower electronic states, 2 runs (84 to 90 atoms): 233 to 441 s each on 16 vCPUs (AMD EPYC, Intel Xeon).", "optB88-vdW single point on a slab in our DFT code, with a search for lower electronic states, 2 runs (84 to 90 atoms): 70 to 301 s each on 16 vCPUs (AMD EPYC, Intel Xeon).", "RPBE single point on a slab in our DFT code, with a search for lower electronic states, 2 runs (84 to 90 atoms): 61 to 257 s each on 16 vCPUs (AMD EPYC, Intel Xeon).", "rev-vdW-DF2 force constants of an adsorbate by finite differences in our DFT code (90 atoms): 1,015 s on 16 vCPUs (AMD EPYC)."]}